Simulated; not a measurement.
{"series": "Oxygen vacancies in amorphous In–Ga oxide (In:Ga = 1:2)", "what_changes": "the site, named by the metals about the O that was taken out", "about": "These values are gathered from the members' own records, and the series may have further members that aren't given here. A pair of members is compared in the methods that have both. The methods disagree on it if two put it in opposite orders, each by more than any stated margin, and it's otherwise too close to tell if one is within that margin. Signs are counted likewise. A percentage is null where the mean size is within the margin. Agreement between methods doesn't show that they're right.", "quantities": [{"quantity": "the level (+2/0) from the conduction edge, in eV"}, {"quantity": "the level (+2/0) from the conduction edge once each charge has made the most downhill of its lowest few hops, if any, in eV"}, {"quantity": "the level (+2/0) from the conduction edge with both charges at the chosen site, before any settling elsewhere, in eV"}, {"quantity": "the formation energy at charge +2, in eV"}, {"quantity": "the formation energy at charge 0, in eV"}, {"quantity": "the barrier of the lowest hop found at charge +2 (the vacancy moves), in eV", "methods_and_checks": ["Plane-wave PAW DFT, in periodic amorphous cells of about 72 metal atoms that a learned potential quenched and r²SCAN relaxed. r²SCAN found the structures, and the hybrids are single points there. DD-PBE0 has 1/ε∞ of exact exchange, and HISS is a double range-separated hybrid. \"HSE06, relaxed\" is no single point, but has each structure converged again in HSE06. At each charge DFT relaxed starting structures about the site, and for a full shell that stayed there a learned potential proposed more. The lowest form at the site was taken, which needn't be the lowest in the cell. Where hops were searched, it then settled, step by step, into any lower minimum that it reaches with its electrons kept, either over less than 0.2 eV or, if that minimum is no hop away, by a way no higher than its lowest hop. Values are for the settled form unless they say otherwise. A vacancy lies at that O site of the perfect film which is left over when all O are matched to those by the least movement, so it can move while trapped electrons stay on some of the same metals. An ionised one often settles at another site, and its main level then includes that move. Annealing, which wasn't done, would let an ionised one find lower sites and the glass close up further about it, and so raise its levels. A hop moves an O or H by over 1.5 Å to another site, or changes what an H is bonded to. It keeps any trapped electrons at every minimum and saddle on its way, and in r²SCAN has a barrier back of at least 0.15 eV. Its barrier is r²SCAN's highest saddle over the start, with no zero-point energy or correction for images. Where it has several, those within 0.1 eV of that one were tested too, and some lower ones, as where its prefactor is large. Its rate adds the waiting time over any of them that lengthens the wait by a quarter or more in some method. An untested one may still be the slowest. A rate is along that one way, and counts no time in any minimum but the start. A hop's end may fall further. A single hop may be undone, so these aren't the activation energies of diffusion. A hop is a site's lowest of its sort in r²SCAN, even where the defect would sooner ionise. A site has no value where none of that sort was converged, and may have none where its search suggests a lower one, so those that have one needn't be typical. Nor has it one in a method in which the hop is shallow, with a filled level at its start or a counted saddle over the conduction edge or within 0.3 eV of it. Against the RPA at the same structures, 36 barriers of defects with H were on average 12% lower in r²SCAN, and 7 to 8% in HSE06 and DD-PBE0, while HISS's scattered by 12%. For 24 of bare vacancies, the root mean square difference was 5% in HSE06 and DD-PBE0, 10% in r²SCAN and 14% in HISS. Converged again in cells eight times as large, in r²SCAN at the lower cutoff, 61 barriers moved by 0.10 eV (root mean square; 12% of their mean), and most where the defect rearranges the film widely. Nine more had saddles whose filled level lay over r²SCAN's conduction edge or within 0.3 eV of it, and at least four of those ionised. Even with their electrons kept at the defect, the nine fell by 25% on average (17% in HSE06 at those structures), and two by over 75%. We found no measured barrier or rate that is known to be this defect's, so these values are unchecked. Models of films' anneals and transistors' drift that were built on like calculations have missed their tests against measurements."], "members": [{"member": "cell 1, site 135 (InGa3)", "note": "Its own metals are InGa2.", "HSE06": 0.6, "HISS": 0.63, "HSE06, relaxed": 0.6}, {"member": "cell 1, site 140 (In2Ga2)", "note": "Its own metals are InGa2.", "r²SCAN": 0.96, "HSE06": 1.01, "HISS": 1.17, "HSE06, relaxed": 1.01}, {"member": "cell 1, site 152 (InGa2)", "r²SCAN": 0.51, "HSE06": 0.47, "DD-PBE0": 0.49, "HISS": 0.58}, {"member": "cell 1, site 165 (InGa2)", "note": "Its own metals are In2Ga.", "r²SCAN": 0.51, "HSE06": 0.56, "DD-PBE0": 0.59, "HISS": 0.72, "HSE06, relaxed": 0.56}, {"member": "cell 2, site 131 (In2Ga2)", "note": "Its own metals are Ga2.", "r²SCAN": 1.09, "HSE06": 1.18, "DD-PBE0": 1.23, "HISS": 1.35, "HSE06, relaxed": 1.18}, {"member": "cell 2, site 159 (In4)", "r²SCAN": 0.6, "HSE06": 0.55, "DD-PBE0": 0.53, "HSE06, relaxed": 0.55}, {"member": "cell 2, site 164 (In2Ga)", "DD-PBE0": 0.15, "HISS": 0.07}, {"member": "cell 2, site 166 (Ga4)", "r²SCAN": 0.27, "DD-PBE0": 0.23}, {"member": "cell 3, site 121 (InGa2)", "note": "Its own metals are In2Ga2.", "HSE06": 0.28, "DD-PBE0": 0.29, "HISS": 0.36, "HSE06, relaxed": 0.29}, {"member": "cell 3, site 164 (InGa2)", "r²SCAN": 0.64, "DD-PBE0": 0.77, "HISS": 0.9}, {"member": "cell 3, site 88 (In3Ga)", "r²SCAN": 0.21, "HSE06": 0.13, "DD-PBE0": 0.1, "HISS": 0.0, "HSE06, relaxed": 0.14}, {"member": "cell 3, site 99 (Ga3)", "r²SCAN": 0.37, "HSE06": 0.42, "DD-PBE0": 0.45, "HISS": 0.55, "HSE06, relaxed": 0.41}, {"member": "cell 4, site 116 (InGa2)", "r²SCAN": 0.52, "DD-PBE0": 0.46, "HISS": 0.33, "HSE06, relaxed": 0.49}, {"member": "cell 4, site 120 (Ga3)", "r²SCAN": 0.78, "HSE06": 0.96, "DD-PBE0": 1.0, "HISS": 1.04, "HSE06, relaxed": 0.94}, {"member": "cell 4, site 93 (InGa2)", "note": "Its defect led to a lower form of the cell.", "r²SCAN": 0.77, "HSE06": 0.84, "HISS": 0.99, "HSE06, relaxed": 0.84}, {"member": "cell 5, site 73 (In2Ga)", "note": "Its own metals are Ga3.", "HSE06": 0.58, "DD-PBE0": 0.54, "HSE06, relaxed": 0.59}, {"member": "cell 5, site 80 (In3Ga)", "r²SCAN": 0.72, "HSE06": 0.65, "DD-PBE0": 0.62, "HISS": 0.52, "HSE06, relaxed": 0.65}, {"member": "cell 5, site 87 (In2Ga2)", "note": "Its own metals are In2Ga.", "r²SCAN": 0.77, "HSE06": 1.0, "DD-PBE0": 1.08, "HISS": 1.32, "HSE06, relaxed": 1.04}, {"member": "cell 5, site 92 (In2Ga)", "r²SCAN": 0.49, "HSE06": 0.5, "DD-PBE0": 0.51, "HISS": 0.54, "HSE06, relaxed": 0.49}, {"member": "cell 6, site 135 (Ga3)", "note": "Its own metals are In2Ga2.", "r²SCAN": 0.69, "HSE06": 0.84, "DD-PBE0": 0.89, "HISS": 1.12, "HSE06, relaxed": 0.84}, {"member": "cell 6, site 160 (InGa3)", "note": "Its own metals are InGa2.", "r²SCAN": 0.58, "HISS": 0.59}, {"member": "cell 6, site 169 (Ga3)", "r²SCAN": 0.96, "HSE06": 1.11, "DD-PBE0": 1.17, "HISS": 1.45, "HSE06, relaxed": 1.11}, {"member": "cell 6, site 92 (Ga2)", "HSE06": 0.22, "DD-PBE0": 0.21, "HISS": 0.13, "HSE06, relaxed": 0.21}, {"member": "cell 7, site 105 (Ga3)", "note": "Its own metals are InGa2.", "HSE06": 0.66, "DD-PBE0": 0.65, "HISS": 0.59, "HSE06, relaxed": 0.65}, {"member": "cell 7, site 124 (In2Ga2)", "note": "Its own metals are In2Ga.", "r²SCAN": 1.34, "HSE06": 1.5, "DD-PBE0": 1.61, "HISS": 1.97, "HSE06, relaxed": 1.51}, {"member": "cell 7, site 131 (InGa2)", "r²SCAN": 0.62, "DD-PBE0": 0.77, "HISS": 0.91, "HSE06, relaxed": 0.74}, {"member": "cell 8, site 115 (In2Ga)", "r²SCAN": 0.62, "HSE06": 0.83, "DD-PBE0": 0.91, "HISS": 1.22, "HSE06, relaxed": 0.81}, {"member": "cell 8, site 147 (InGa2)", "r²SCAN": 1.69, "HSE06": 1.65, "DD-PBE0": 1.64, "HISS": 1.61, "HSE06, relaxed": 1.63}, {"member": "cell 8, site 72 (InGa2)", "r²SCAN": 1.69, "HSE06": 1.65, "DD-PBE0": 1.64, "HISS": 1.61, "HSE06, relaxed": 1.63}, {"member": "cell 8, site 95 (In2Ga)", "note": "Its own metals are InGa3.", "r²SCAN": 0.59, "HSE06": 0.55, "DD-PBE0": 0.55, "HISS": 0.55, "HSE06, relaxed": 0.54}]}, {"quantity": "the barrier of the lowest hop found at charge 0 (the vacancy moves), in eV", "methods_and_checks": ["Plane-wave PAW DFT, in periodic amorphous cells of about 72 metal atoms that a learned potential quenched and r²SCAN relaxed. r²SCAN found the structures, and the hybrids are single points there. DD-PBE0 has 1/ε∞ of exact exchange, and HISS is a double range-separated hybrid. \"HSE06, relaxed\" is no single point, but has each structure converged again in HSE06. At each charge DFT relaxed starting structures about the site, and for a full shell that stayed there a learned potential proposed more. The lowest form at the site was taken, which needn't be the lowest in the cell. Where hops were searched, it then settled, step by step, into any lower minimum that it reaches with its electrons kept, either over less than 0.2 eV or, if that minimum is no hop away, by a way no higher than its lowest hop. Values are for the settled form unless they say otherwise. A vacancy lies at that O site of the perfect film which is left over when all O are matched to those by the least movement, so it can move while trapped electrons stay on some of the same metals. An ionised one often settles at another site, and its main level then includes that move. Annealing, which wasn't done, would let an ionised one find lower sites and the glass close up further about it, and so raise its levels. A hop moves an O or H by over 1.5 Å to another site, or changes what an H is bonded to. It keeps any trapped electrons at every minimum and saddle on its way, and in r²SCAN has a barrier back of at least 0.15 eV. Its barrier is r²SCAN's highest saddle over the start, with no zero-point energy or correction for images. Where it has several, those within 0.1 eV of that one were tested too, and some lower ones, as where its prefactor is large. Its rate adds the waiting time over any of them that lengthens the wait by a quarter or more in some method. An untested one may still be the slowest. A rate is along that one way, and counts no time in any minimum but the start. A hop's end may fall further. A single hop may be undone, so these aren't the activation energies of diffusion. A hop is a site's lowest of its sort in r²SCAN, even where the defect would sooner ionise. A site has no value where none of that sort was converged, and may have none where its search suggests a lower one, so those that have one needn't be typical. Nor has it one in a method in which the hop is shallow, with a filled level at its start or a counted saddle over the conduction edge or within 0.3 eV of it. Against the RPA at the same structures, 36 barriers of defects with H were on average 12% lower in r²SCAN, and 7 to 8% in HSE06 and DD-PBE0, while HISS's scattered by 12%. For 24 of bare vacancies, the root mean square difference was 5% in HSE06 and DD-PBE0, 10% in r²SCAN and 14% in HISS. Converged again in cells eight times as large, in r²SCAN at the lower cutoff, 61 barriers moved by 0.10 eV (root mean square; 12% of their mean), and most where the defect rearranges the film widely. Nine more had saddles whose filled level lay over r²SCAN's conduction edge or within 0.3 eV of it, and at least four of those ionised. Even with their electrons kept at the defect, the nine fell by 25% on average (17% in HSE06 at those structures), and two by over 75%. We found no measured barrier or rate that is known to be this defect's, so these values are unchecked. Models of films' anneals and transistors' drift that were built on like calculations have missed their tests against measurements."], "members": [{"member": "cell 1, site 135 (InGa3)", "note": "In r²SCAN it would probably ionise first.", "r²SCAN": 1.09, "HSE06": 1.22, "DD-PBE0": 1.27, "HISS": 1.41, "HSE06, relaxed": 1.22}, {"member": "cell 1, site 152 (InGa2)", "note": "In r²SCAN it would probably ionise first.", "DD-PBE0": 2.31}, {"member": "cell 2, site 131 (In2Ga2)", "note": "In r²SCAN it would probably ionise first.", "HSE06": 2.21, "DD-PBE0": 2.34, "HISS": 2.57, "HSE06, relaxed": 2.2}, {"member": "cell 2, site 159 (In4)", "DD-PBE0": 1.53, "HISS": 1.83}, {"member": "cell 2, site 164 (In2Ga)"}, {"member": "cell 3, site 88 (In3Ga)", "note": "In r²SCAN it would probably ionise first.", "HSE06": 2.47, "DD-PBE0": 2.61, "HISS": 2.97, "HSE06, relaxed": 2.48}, {"member": "cell 3, site 99 (Ga3)", "note": "In r²SCAN it would probably ionise first.", "r²SCAN": 0.76, "HSE06": 0.74, "DD-PBE0": 0.72, "HISS": 0.67}, {"member": "cell 4, site 100 (In2Ga)", "r²SCAN": 0.9, "HSE06": 0.91, "DD-PBE0": 0.92, "HISS": 0.97, "HSE06, relaxed": 0.91}, {"member": "cell 4, site 116 (InGa2)", "note": "In r²SCAN it would probably ionise first.", "DD-PBE0": 1.6, "HISS": 1.92}, {"member": "cell 4, site 93 (InGa2)", "note": "Its defect led to a lower form of the cell. In r²SCAN it would probably ionise first.", "DD-PBE0": 1.53}, {"member": "cell 5, site 73 (In2Ga)", "note": "In r²SCAN it would probably ionise first.", "HSE06": 1.04, "DD-PBE0": 1.05, "HISS": 1.1, "HSE06, relaxed": 1.05}, {"member": "cell 5, site 80 (In3Ga)", "note": "In r²SCAN it would probably ionise first.", "HSE06": 1.74, "DD-PBE0": 1.8, "HISS": 1.92, "HSE06, relaxed": 1.78}, {"member": "cell 5, site 87 (In2Ga2)", "note": "In r²SCAN it would probably ionise first.", "HSE06": 1.31, "DD-PBE0": 1.45, "HISS": 1.74, "HSE06, relaxed": 1.33}, {"member": "cell 6, site 135 (Ga3)", "note": "In r²SCAN it would probably ionise first.", "DD-PBE0": 2.55, "HISS": 2.98}, {"member": "cell 6, site 92 (Ga2)", "note": "In r²SCAN it would probably ionise first.", "HSE06": 1.86, "DD-PBE0": 1.94, "HISS": 2.13, "HSE06, relaxed": 1.86}, {"member": "cell 7, site 124 (In2Ga2)", "note": "In r²SCAN it would probably ionise first.", "HSE06": 1.01, "DD-PBE0": 1.15, "HISS": 1.35, "HSE06, relaxed": 1.02}, {"member": "cell 7, site 131 (InGa2)", "note": "In r²SCAN it would probably ionise first.", "r²SCAN": 2.01, "HSE06": 2.28, "DD-PBE0": 2.44, "HISS": 2.8, "HSE06, relaxed": 2.21}, {"member": "cell 8, site 115 (In2Ga)", "note": "In r²SCAN it would probably ionise first.", "r²SCAN": 2.12, "HSE06": 2.25, "DD-PBE0": 2.3, "HISS": 2.51, "HSE06, relaxed": 2.25}, {"member": "cell 8, site 72 (InGa2)", "note": "In r²SCAN it would probably ionise first.", "r²SCAN": 1.9, "HSE06": 2.11, "DD-PBE0": 2.22, "HISS": 2.62, "HSE06, relaxed": 2.09}, {"member": "cell 8, site 95 (In2Ga)", "note": "In r²SCAN it would probably ionise first.", "HSE06": 1.95, "DD-PBE0": 2.14, "HISS": 2.59, "HSE06, relaxed": 1.94}]}]}